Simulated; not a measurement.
{"formula": "LaY0.75In0.25O3", "space_group": "Pnma", "property": "random alloy", "of": {"alloy": "LaY1-xInxO3", "x": 0.25}, "method": {"name": "r²SCAN on a special quasirandom cell of 120 atoms, at 0 K and without the entropy of mixing; the gap is HSE06's without spin–orbit coupling, self-consistent on one k-point, plus what a dense mesh adds in the end members, and with degenerate band edges averaged", "program": "The DFT code, and icet 4.0 for the arrangement", "known_error": "In our tests on crystals other than halides to which it gave 4 to 6 eV, HSE06 missed 14 measured band gaps by 0.4 eV on average, nearly always too narrow, and 28 edges of absorption by as much, either way."}, "notes": ["In our tests two codes' mixing energies differed by up to 1.3 meV per atom, which here would be 0.03 eV in the interaction parameter.", "The distances are means over each shared site's 6 nearest atoms.", "Coordinates of k are in the reciprocal axes of the conventional cell."], "structure": {"cell": {"a": 6.055, "b": 8.46, "c": 5.845}, "sites": [["La", "4c", 0.0505, 0.25, 0.4843], [{"Y": 0.75, "In": 0.25}, "4a", 0, 0, 0], ["O", "4c", 0.444, 0.25, 0.6258], ["O", "8d", 0.1951, 0.5667, 0.6932]], "relaxed_in": "r²SCAN", "starting_structure": "one between the relaxed LaYO3 and LaInO3, both begun in the structure of LaYO3, which is a calculated one from the Materials Project"}, "values": {"band_gap_eV": 5.66, "band_gap_with_spin_orbit_eV": 5.66, "gap_type": null, "bowing_at_this_x_eV": null, "end_members_gaps_in_this_structure_eV": {"LaYO3": 6.33, "LaInO3": 4.31}, "mixing_energy_meV_per_atom": 3.3, "interaction_parameter_eV_per_shared_site": 0.088, "formation_energy_eV_per_atom": -3.517, "density_g_per_cm3": 6.26, "volume_Å3_per_atom": 14.97, "volume_above_vegards_law_percent": 0.0, "mean_nearest_neighbour_distances_Å": {"Y–O": 2.26, "In–O": 2.2}}, "ground_state": {"method": "r²SCAN", "program": "dft", "energy_above_hull_meV_per_atom": 15}, "notes_on_the_results": {"notes": ["The valence top has only 42% of its weight at zone-boundary point k = (0, 0.5, 0.5), unlike an end member's, so the gap counts as neither direct nor indirect. It may be narrower in a larger cell.", "The bowing has no value, since a band edge is unlike the end members'. Taken as they stand, the gaps would give 2.00 eV.", "That figure is of the gap from zone-boundary point k = (0, 0.5, 0.5) to Γ, which is 6.51 eV in LaYO3 and 4.59 in LaInO3.", "Among measured and predicted phases the hull is of La2O3 (P-3m1), Y2O3 (Ia-3) and LaInO3 (Pnma), and lies 12 meV per atom below the end members in this structure, from which the mixing energy is taken.", "The structure is the supercell's average, in LaYO3's symmetry, and the atoms lie up to 0.14 Å from its sites. A learned potential took the relaxation's first steps, and DFT finished it.", "The formation energy is relative to double hcp La, tetragonal In, hcp Y (ferromagnetic in r²SCAN, unlike the real metal; the moments lower that metal by about 40 meV per Y atom) and O₂ molecules."]}, "run_times": {"this_property": ["r²SCAN single point, 2 runs (20 atoms): 12 s (36 k-points, spin-polarised) and 16 s (144 k-points) on 4 vCPUs (Intel Xeon 6975P-C).", "r²SCAN relaxation (20 atoms, 36 k-points, 6 steps): 36 s on 4 vCPUs (Intel Xeon Platinum 8259CL).", "r²SCAN single point with band energies, 3 runs (20 atoms, 36 k-points): from 12 s (bands at 15 k-points) to 22 s (bands at 36 k-points) on 4 vCPUs, summing to 54 s.", "The learned potential PET-MAD, first guess at the structure, which DFT may not use (20 atoms): 12 s on 4 vCPUs (AMD EPYC).", "r²SCAN single point, 5 runs (20 atoms): from 19 s (48 k-points) to 35 s (150 k-points) on 4 vCPUs (Intel Xeon), summing to 2.1 min.", "r²SCAN relaxation, 3 runs (20 atoms): from 15 s (24 k-points, 2 steps) to 25 s (24 k-points, 6 steps) on 4 vCPUs (Intel Xeon), summing to 63 s.", "r²SCAN relaxation (120 atoms, 2×2×2 k-mesh, 5 steps): 3.8 min on 16 vCPUs (Intel Xeon).", "r²SCAN single point with band energies, 2 runs: 12 s (20 atoms, 36 k-points, bands at 72 k-points) and 2.2 min (120 atoms, 1 k-point, bands at 9 k-points) on 16 vCPUs (Intel Xeon).", "r²SCAN single point with band energies, 3 runs (20 atoms): from 9 s (6 k-points, bands at 5 k-points) to 15 s (36 k-points, bands at 4 k-points) on 4 vCPUs (Intel Xeon), summing to 34 s.", "The learned potential PET-MAD, relaxations of the shaken end members, with the choice of their supercell (120 atoms): 64 s on 4 vCPUs (AMD EPYC).", "HSE06 single point with band energies, 4 runs (20 atoms, bands at 5 k-points): from 28 s (24 k-points) to 63 s (6 k-points) on 16 vCPUs (Intel Xeon), summing to 2.6 min.", "icet and the learned potential PET-MAD, search for a special quasirandom structure, and its relaxation to start DFT from (120 atoms): 73 s on 4 vCPUs (AMD EPYC).", "r²SCAN+SOC single point with band energies, 2 runs (20 atoms, 6 k-points, bands at 5 k-points): 13 to 15 s each on 16 vCPUs (Intel Xeon).", "HSE06 single point with unfolded bands (120 atoms, 1 k-point, bands at 5 k-points): 42 min on 16 vCPUs (AMD EPYC).", "Together these used 14 vCPU-hours.", "Its runs, timed or not, include those on its pure end members."]}}